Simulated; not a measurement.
{"material": "amorphous SiO₂/largely crystalline HfO₂ with an oxide layer of 50% Ca and 50% La", "family": "dipole layers between amorphous silica and largely crystalline hafnia", "design": {"dopant": "Ca", "codopant": "La", "share": 50}, "added_cations_1e14_per_cm2": {"Ca": 3.63, "La": 3.63}, "method": "Learned potentials made this structure. NEP89 quenched the two films, and PET-MAD relaxed them, and then, with every mass set to 25 u, melted the middle of the stack at 5000 K, held it at 3200 K for 4.5 ps, cooled it to 1400 K in 9 ps and then to 100 K, and relaxed it. r²SCAN at 500 eV (PAW, Γ point, dipole correction) then relaxed it for up to 12 steps, towards 0.12 eV/Å. Atoms tagged 0 stayed where the potentials put them, and those tagged 2 moved as one body. The undoped stacks' and crystalline oxides' values were calculated beforehand in the DFT code, with the same PAW files. A threshold shift is the vacuum step of a blank, which is the same stack with a layer of HfO₂, less this stack's.", "check_against_measurements": "This method missed its check: for six elements, differences between mean shifts were 0.32 V off, where 0.25 was allowed and predicting no change gives 0.44. That supports a large change's direction, and not its size. The other quantities are unchecked. No measured shift was compared for Ca.", "limits": "There is no silicon channel, gate metal or fixed charge, and the layer was put at the interface by hand. The potentials have no explicit long-range electrostatics. PET-MAD's energies favour large dipoles more than r²SCAN's do, so it probably exaggerates differences between layers. The slab's free faces can set its gap. The melt's height is fixed by an assumed volume for each oxide, which the added thickness mostly repeats.", "note": "This is one small glass. Its step scatters from glass to glass by 0.6 to 1.2 V, depending on the layer, so only the mean of many is a prediction. A state's shares are as the DFT code divides it among the atoms, and another division would give other shares.", "zero_of_the_shifts": "The blank only adds HfO₂ to HfO₂, which should shift nothing, yet its vacuum step lies 0.26 ± 0.05 V from that of the stack with no layer, for an unknown cause. So the zero of these shifts is unsure by about that much, and those from the blank were mostly more negative than the measured ones.", "threshold_shift_of_all_cells_V": {"mean": -0.722, "standard_error": 0.076, "cells": 127, "mean_from_the_stack_with_no_layer": -0.454}, "r2SCAN": {"vacuum_step_hafnia_less_silica_eV": -1.073, "slab_gap_eV": 4.429, "highest_filled_state_shares": {"O": 0.95, "Si": 0.04, "Hf": 0.0, "La": 0.0, "Ca": 0.01}, "lowest_empty_state_shares": {"O": 0.55, "Si": 0.05, "Hf": 0.14, "La": 0.2, "Ca": 0.06}, "threshold_shift_V": -1.312, "largest_force_left_eV_per_angstrom": 0.672, "dopants": {"Ca": {"effective_coordination_number": 5.72, "oxygen_bond_angstrom": 2.408, "share_of_its_oxygens_on_Si": 0.7, "share_of_its_oxygens_on_Hf": 0.43}, "La": {"effective_coordination_number": 4.67, "oxygen_bond_angstrom": 2.398, "share_of_its_oxygens_on_Si": 0.69, "share_of_its_oxygens_on_Hf": 0.25}}, "Si_O_Si_bridges": 39, "oxygens_on_one_Si": 18, "O_O_bonds": 0}, "structure_from_the_learned_potentials": {"cell_angstrom": [10.5, 10.5, 29.0], "elements": "O Si Si Si O O O Si O O O Si Si O Si O Si Si Si O Si O O Si O O O Si Si O O O O O Si O O Si O O Si O O O O Si O O Si O O O O Si O Si O O O Si Si O O Si O O O O O O O O Hf O O Hf O O O O Hf O O Hf Hf O Hf O O O Hf O Hf O O O O O Hf O Hf O O O Hf O O Hf O O Hf Hf O O Hf O O O O Hf Hf O O O O Hf O Hf O O Hf O O O Hf O O O Hf O Hf O O Hf La La Ca Ca O O O Ca O O Ca La O La O O O O", "tags": "111000111110010001101110010110011100010110000011001010110000011100100001212122111212211222111112212121112212111121222211221111222212112222221121111111111111111111", "positions_angstrom": [[1.432, 6.221, 11.152], [7.674, 2.62, 12.572], [6.828, 6.884, 9.162], [1.159, 3.825, 6.072], [6.919, 7.622, 6.087], [6.469, 1.469, 6.309], [10.458, 4.254, 10.07], [0.667, 4.805, 11.457], [3.124, 0.873, 15.375], [9.064, 2.629, 13.495], [3.848, 8.73, 11.128], [8.874, 3.632, 6.397], [10.361, 4.846, 8.572], [3.939, 9.982, 13.502], [3.841, 4.795, 5.875], [1.033, 4.197, 7.658], [7.846, 0.888, 6.986], [8.207, 0.531, 10.175], [3.36, 10.072, 10.306], [4.77, 3.497, 5.476], [8.349, 5.543, 12.86], [9.828, 0.68, 10.218], [2.271, 9.008, 16.656], [8.081, 8.376, 6.971], [1.217, 0.791, 8.308], [9.88, 5.388, 12.326], [1.856, 8.238, 7.489], [3.375, 10.17, 16.426], [0.563, 10.468, 9.5], [8.982, 2.022, 6.69], [10.392, 9.069, 8.941], [7.7, 1.702, 11.196], [7.901, 9.511, 10.884], [8.031, 7.149, 12.278], [2.26, 1.358, 7.206], [3.602, 4.779, 7.474], [3.718, 9.927, 8.699], [10.079, 1.608, 14.367], [2.317, 4.683, 5.283], [1.776, 3.848, 12.088], [4.402, 8.727, 12.676], [7.567, 8.204, 8.53], [1.594, 2.268, 6.057], [10.159, 4.002, 5.445], [4.715, 6.122, 5.554], [6.066, 3.047, 6.36], [6.094, 7.483, 10.532], [6.505, 2.164, 13.574], [0.318, 7.854, 7.965], [0.245, 6.421, 8.738], [1.707, 9.996, 10.519], [8.157, 9.908, 6.43], [9.447, 8.959, 19.281], [4.162, 3.597, 8.417], [0.763, 1.17, 13.41], [7.023, 8.29, 11.593], [7.372, 3.883, 5.835], [3.384, 2.216, 8.018], [7.768, 0.681, 8.572], [3.17, 9.232, 7.322], [5.41, 7.195, 6.564], [4.064, 4.092, 9.94], [8.039, 6.021, 9.703], [8.837, 10.061, 16.146], [5.585, 6.609, 8.079], [2.811, 0.039, 6.429], [3.836, 0.905, 11.0], [9.612, 7.793, 6.844], [8.996, 4.578, 7.72], [4.389, 8.449, 6.632], [5.712, 3.369, 7.931], [6.079, 8.929, 12.722], [4.112, 0.074, 23.288], [1.686, 5.265, 20.078], [5.585, 0.075, 21.903], [2.748, 0.175, 19.573], [2.82, 8.832, 23.66], [8.105, 7.073, 21.709], [6.529, 0.067, 18.319], [7.0, 8.772, 20.048], [0.13, 1.942, 17.901], [8.108, 3.574, 21.71], [4.194, 5.34, 19.856], [4.113, 3.574, 23.291], [6.697, 5.327, 22.195], [4.189, 8.933, 19.499], [0.384, 5.247, 18.518], [5.58, 7.076, 21.901], [0.014, 1.824, 23.711], [0.013, 8.826, 23.714], [5.564, 1.874, 18.353], [6.966, 5.34, 20.009], [8.306, 3.585, 19.607], [6.948, 1.884, 20.046], [9.487, 5.335, 19.964], [2.859, 0.075, 21.703], [5.26, 8.823, 23.716], [1.698, 8.746, 19.93], [9.365, 3.574, 23.292], [5.915, 5.398, 16.282], [1.446, 5.329, 22.189], [1.662, 1.901, 20.062], [1.757, 6.8, 18.016], [1.096, 0.174, 18.244], [1.45, 1.826, 22.188], [0.329, 7.078, 21.898], [8.216, 5.609, 14.443], [6.7, 1.824, 22.196], [4.17, 1.815, 19.86], [9.438, 1.81, 19.586], [5.688, 8.73, 18.18], [8.401, 7.15, 19.59], [5.585, 3.576, 21.904], [7.021, 7.117, 18.078], [1.449, 8.827, 22.187], [0.334, 0.076, 21.898], [0.011, 5.326, 23.714], [5.258, 5.326, 23.717], [9.969, 8.91, 16.284], [3.026, 3.539, 19.626], [9.362, 7.075, 23.291], [8.111, 0.068, 21.711], [4.464, 6.958, 17.93], [8.969, 0.582, 17.433], [4.351, 3.648, 18.018], [8.201, 0.105, 19.518], [2.857, 3.577, 21.707], [9.367, 0.072, 23.29], [8.071, 5.327, 23.665], [8.074, 1.827, 23.666], [0.645, 8.619, 17.931], [2.817, 5.331, 23.66], [5.719, 1.929, 16.301], [6.908, 3.553, 18.103], [6.698, 8.825, 22.194], [2.853, 7.084, 21.705], [0.332, 3.577, 21.899], [2.821, 1.828, 23.66], [4.11, 7.077, 23.289], [5.261, 1.824, 23.717], [3.114, 7.09, 19.553], [7.437, 9.266, 16.01], [8.071, 8.824, 23.667], [5.665, 5.304, 18.38], [3.563, 5.47, 11.625], [2.881, 1.59, 12.988], [8.269, 7.144, 16.11], [9.76, 7.256, 10.686], [4.128, 7.237, 13.254], [1.635, 3.527, 17.989], [9.729, 6.823, 17.9], [3.167, 2.95, 16.209], [7.489, 4.263, 12.274], [3.462, 4.556, 14.698], [5.942, 0.15, 14.77], [3.907, 6.493, 15.549], [9.545, 3.784, 17.908], [7.121, 3.558, 15.624], [4.779, 9.272, 16.318], [8.987, 0.423, 14.763], [3.736, 0.571, 17.798], [0.105, 2.19, 15.81]]}, "structure_after_r2SCAN": {"cell_angstrom": [10.5, 10.5, 29.0], "elements": "O Si Si Si O O O Si O O O Si Si O Si O Si Si Si O Si O O Si O O O Si Si O O O O O Si O O Si O O Si O O O O Si O O Si O O O O Si O Si O O O Si Si O O Si O O O O O O O O Hf O O Hf O O O O Hf O O Hf Hf O Hf O O O Hf O Hf O O O O O Hf O Hf O O O Hf O O Hf O O Hf Hf O O Hf O O O O Hf Hf O O O O Hf O Hf O O Hf O O O Hf O O O Hf O Hf O O Hf La La Ca Ca O O O Ca O O Ca La O La O O O O", "tags": "111000111110010001101110010110011100010110000011001010110000011100100001212122111212211222111112212121112212111121222211221111222212112222221121111111111111111111", "positions_angstrom": [[1.341, 5.924, 11.368], [7.17, 2.869, 12.296], [6.792, 6.916, 9.177], [1.159, 3.825, 6.072], [6.919, 7.622, 6.087], [6.469, 1.469, 6.309], [10.329, 4.215, 10.046], [0.393, 4.624, 11.541], [2.506, 1.069, 14.802], [8.473, 2.854, 13.316], [3.682, 8.594, 10.934], [8.874, 3.632, 6.397], [10.361, 4.846, 8.572], [3.306, 9.425, 13.434], [3.841, 4.795, 5.875], [1.033, 4.197, 7.658], [7.846, 0.888, 6.986], [8.123, 0.645, 10.171], [3.32, 10.03, 10.278], [4.77, 3.497, 5.476], [8.019, 5.66, 12.698], [9.77, 0.744, 10.203], [1.396, 9.374, 16.192], [8.081, 8.376, 6.971], [1.217, 0.791, 8.308], [9.567, 5.345, 12.267], [1.856, 8.238, 7.489], [2.556, 10.481, 16.024], [0.477, 10.492, 9.458], [8.982, 2.022, 6.69], [10.392, 9.069, 8.941], [7.498, 1.888, 11.014], [7.758, 9.698, 10.921], [7.893, 7.324, 12.241], [2.26, 1.358, 7.206], [3.602, 4.779, 7.474], [3.718, 9.927, 8.699], [9.218, 1.646, 14.188], [2.317, 4.683, 5.283], [1.237, 3.427, 12.188], [4.18, 8.492, 12.472], [7.567, 8.204, 8.53], [1.594, 2.268, 6.057], [10.159, 4.002, 5.445], [4.715, 6.122, 5.554], [6.066, 3.047, 6.36], [6.041, 7.627, 10.455], [5.87, 2.509, 13.156], [0.318, 7.854, 7.965], [0.245, 6.421, 8.738], [1.621, 10.042, 10.506], [8.157, 9.908, 6.43], [8.578, 9.272, 18.882], [4.162, 3.597, 8.417], [-0.304, 0.808, 13.279], [6.873, 8.459, 11.549], [7.372, 3.883, 5.835], [3.384, 2.216, 8.018], [7.768, 0.681, 8.572], [3.17, 9.232, 7.322], [5.41, 7.195, 6.564], [4.01, 3.987, 9.956], [7.987, 6.049, 9.751], [7.871, 10.35, 15.952], [5.585, 6.609, 8.079], [2.811, 0.039, 6.429], [3.744, 0.779, 11.136], [9.612, 7.793, 6.844], [8.996, 4.578, 7.72], [4.389, 8.449, 6.632], [5.712, 3.369, 7.931], [5.79, 9.044, 12.606], [3.23, 0.41, 22.859], [0.818, 5.598, 19.639], [4.702, 0.411, 21.474], [1.913, 0.481, 19.138], [1.937, 9.168, 23.231], [7.222, 7.409, 21.279], [5.605, 0.428, 18.008], [6.136, 9.087, 19.63], [-0.646, 2.239, 17.678], [7.225, 3.91, 21.281], [3.335, 5.679, 19.415], [3.23, 3.911, 22.861], [5.814, 5.663, 21.765], [3.305, 9.32, 18.993], [-0.468, 5.564, 18.075], [4.697, 7.412, 21.472], [-0.869, 2.16, 23.282], [-0.87, 9.162, 23.284], [4.697, 2.229, 17.938], [6.099, 5.64, 19.605], [7.451, 3.908, 19.204], [6.072, 2.248, 19.637], [8.639, 5.655, 19.53], [1.976, 0.412, 21.273], [4.378, 9.159, 23.287], [0.839, 9.038, 19.517], [8.482, 3.91, 22.862], [5.212, 5.774, 15.869], [0.563, 5.665, 21.76], [0.761, 2.257, 19.569], [0.933, 7.125, 17.572], [0.218, 0.423, 17.908], [0.567, 2.163, 21.758], [-0.554, 7.414, 21.469], [7.778, 5.691, 14.268], [5.817, 2.161, 21.767], [3.286, 2.151, 19.433], [8.576, 2.146, 19.288], [4.936, 9.044, 17.76], [7.578, 7.474, 19.192], [4.702, 3.912, 21.474], [6.208, 7.383, 17.711], [0.566, 9.163, 21.757], [-0.549, 0.412, 21.468], [-0.872, 5.662, 23.284], [4.375, 5.662, 23.287], [9.066, 9.267, 15.897], [2.173, 3.897, 19.178], [8.48, 7.411, 22.861], [7.228, 0.405, 21.281], [3.655, 7.301, 17.514], [8.079, 0.895, 17.191], [3.494, 3.991, 17.561], [7.316, 0.445, 19.15], [1.974, 3.913, 21.277], [8.484, 0.409, 22.86], [7.188, 5.663, 23.235], [7.191, 2.163, 23.236], [-0.211, 8.926, 17.504], [1.934, 5.667, 23.231], [4.917, 2.223, 15.891], [6.054, 3.871, 17.696], [5.815, 9.161, 21.764], [1.97, 7.42, 21.275], [-0.551, 3.913, 21.469], [1.938, 2.164, 23.23], [3.227, 7.413, 22.86], [4.378, 2.161, 23.287], [2.265, 7.441, 19.117], [6.496, 9.499, 15.94], [7.188, 9.16, 23.237], [4.838, 5.63, 17.956], [3.424, 4.9, 11.948], [1.834, 1.034, 12.617], [7.384, 7.368, 15.732], [9.724, 7.168, 10.723], [4.206, 6.933, 12.943], [0.798, 3.873, 17.543], [8.898, 7.151, 17.477], [2.332, 3.209, 15.724], [7.06, 4.514, 12.002], [2.818, 4.912, 14.35], [5.142, 0.46, 14.378], [3.13, 6.943, 15.164], [8.701, 4.053, 17.504], [6.421, 3.825, 15.299], [3.952, 9.629, 16.033], [7.83, 0.789, 14.606], [2.742, 1.038, 17.299], [-0.615, 2.228, 15.55]]}, "run_times": ["melt and quench of 2 cells with the learned potential PET-MAD, 64 runs (162 atoms): 2,109 to 5,651 s each on 4 vCPUs (AMD EPYC, Intel Xeon).", "r²SCAN relaxation, 128 runs (162 atoms): 99 to 1,797 s each on 16 vCPUs (AMD EPYC, Intel Xeon).", "HSE06 single point, 4 runs (162 atoms): 420 to 709 s each on 16 vCPUs (AMD EPYC)."]}